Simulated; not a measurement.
{"formula": "Zr4AuC2Bi", "space_group": "P-6m2", "property": "optical response and colour of a metal", "method": {"name": "r²SCAN", "program": "dft", "known_error": "In our tests on 21 metals, its reflectance near 633 nm missed the measured one by 4 percentage points in the median, but by 19 to 28 in copper, TiN and AuAl₂, and in an earlier test by 38 in VN."}, "notes": ["The spectrum is that of independent particles, without local fields or spin–orbit coupling. The free electrons' damping isn't calculated, but taken as 0.1 eV. The transitions between bands are smeared by 0.1 eV, and their lifetimes, which would smooth peaks and dips, are left out.", "A reflectance is a flat surface's at normal incidence, and the colour is that of its mirror reflection in daylight. They and ε are means over polarisations. The film is free-standing and has that mean ε, and the sunlight is AM1.5G. The sphere is far smaller than the wavelength, and a value for a range is a mean over photon energy. The dip is the lowest clear local minimum from 390 to 750 nm, and its place is only rough.", "The lowest plasmon is taken as the first energy at which ε₁ rises through zero with an ε₂ under 2, or under 5 if that zero is sharp. The strongest peak of energy loss can lie far higher. Over 8 eV ε₁ often grazes zero, so the plasmon can be many eV wide, and another zero could have counted. Its energy hasn't been tested against measurement."], "structure": {"cell": {"a": 3.399, "c": 14.286}, "sites": [["Zr", "2g", 0, 0, 0.3294], ["Zr", "2h", "1/3", "2/3", 0.1544], ["Au", "1a", 0, 0, 0], ["C", "2i", "2/3", "1/3", 0.2432], ["Bi", "1d", "1/3", "2/3", 0.5]], "relaxed_in": "r²SCAN", "starting_structure": "a calculated one from the Open Quantum Materials Database"}, "values": {"unscreened_plasma_energy_of_free_electrons_eV": 3.68, "least_unscreened_plasma_energy_over_polarisations_eV": 2.59, "polarisation_of_plasmon_and_onset": "across c", "lowest_plasmon_eV": 15.48, "interband_onset_eV": null, "reflectance_percent": {"450 nm": 41, "550 nm": 52, "633 nm": 52, "650 nm": 51}, "permittivity_at_633_nm": {"ε1": -0.14, "ε2": 18}, "dip_in_reflectance": {"wavelength_nm": 470, "reflectance_percent": 40}, "interband_ε2": {"0.5 eV": 102, "0.75 eV": 51, "1 eV": 36, "1.25 eV": 23, "1.5 eV": 19, "2 eV": 18, "3 eV": 13, "5 eV": 9.7}, "plasmonic_quality_−ε1/ε2_at_633_nm": 0.01, "colour_CIELAB": {"L*": 76, "a*": 1, "b*": 10, "C*": 10}, "sunlight_absorbed_by_an_opaque_piece_percent": 43, "daylight_through_a_10_nm_film_percent": 31, "width_of_hyperbolic_range_eV": 0.0, "absorption_of_a_small_sphere_in_water_um2_per_um3": {"400 to 700 nm": 17, "700 to 1350 nm": 6.3}, "mean_interband_ε2_from_800_to_2500_nm": 42}, "ground_state": {"method": "r²SCAN", "program": "dft", "energy_above_hull_meV_per_atom": 50, "magnetic_order": "none"}, "notes_on_the_results": {"notes": ["The free electrons' plasma energy is 3.68 eV (4.1 across c and 2.6 along c). The plasmon is given for light polarised across c, where the crystal conducts best. That polarisation's ε₁ first rises through zero at 2.58 eV, but with an ε₂ of 11 that is too damped to count as a plasmon. The lowest zero that is sharp, or has little loss, is the plasmon at 15.48 eV.", "Up to 8 eV, the mean ε₂ of the transitions between bands has a local peak of 14 at 3.3 eV. For light polarised across c, the ε₂ of the transitions between bands is already over 1 at 0.3 eV, the lowest energy that is looked at, so no onset is given. A clear window, in which it stays under 1 just above the plasmon, is looked for only where the plasmon lies under 5 eV.", "At 633 nm, by axis, ε is −0.79 + 21i across c and 1.2 + 13i along c. Depending on the polarisation, it reflects 55% across c and 44% along c, a contrast of 11 points.", "The absorption of a small sphere of it in water has no strong, clear peak between 0.5 and 5 eV, but rises to 52 μm² per μm³ by 5 eV. The sphere's plasmon needs ε₁ near −3.5 and a small ε₂.", "From 3.50 eV to 5.50 eV, ε₁ is negative for one polarisation and positive for another, and that is the widest of several such stretches. But to count as hyperbolic it has to be larger in size than ε₂ in both, and no such range is 0.05 eV wide. Within that stretch it comes nearest at 4.04 eV, where ε is −2.7 + 11i across c and 8.3 + 11i along c."]}, "run_times": {"this_property": ["r²SCAN single point with independent-particle optics (8 atoms, 507 k-points, 109 bands, k·p interpolation between the k-points): 1.9 min on 4 vCPUs (Intel Xeon)."]}}